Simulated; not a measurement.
{"formula": "InSnAsSe", "space_group": "P3m1", "property": "band gap under pressure", "method": {"name": "r²SCAN+rVV10, from cells of slightly less and more volume with the shape and atoms relaxed, at 0 K", "program": "dft", "known_error": "In our tests of r²SCAN on nine mostly stiff crystals without moments, the gap's dE/d ln V was on average 1.0 eV from the measured one and its dE/dP 7 meV per GPa, though a soft crystal's error per GPa can be many times that."}, "notes": ["Its molecules, chains or layers are only weakly bound to one another, so the modulus, and any slope per GPa, is rough.", "The slopes leave out spin–orbit coupling, which can change them."], "caution": "The crystal's structure or ground state is in some doubt; see the notes after the results.", "structure": {"cell": {"a": 4.059, "c": 8.163}, "sites": [["In", "1a", 0, 0, 0], ["Sn", "1a", 0, 0, 0.3441], ["As", "1b", "1/3", "2/3", 0.4923], ["Se", "1c", "2/3", "1/3", 0.8485]], "relaxed_in": "r²SCAN+rVV10", "starting_structure": "a calculated one from the Alexandria database"}, "values": {"gap_slope_with_pressure_meV_per_GPa": -98.9, "gap_slope_with_log_volume_eV": 2.49, "least_direct_gap_slope_with_log_volume_eV": 2.07, "hydrostatic_bulk_modulus_GPa": 25.2}, "ground_state": {"method": "r²SCAN+rVV10", "program": "dft", "energy_above_hull_meV_per_atom": 67, "band_gap_eV": 0.34, "band_gap_with_spin_orbit_eV": 0.29, "magnetic_order": "none"}, "notes_on_the_results": {"notes": ["With 1% less and more volume (steps of 0.01 in ln V), and the shape and atoms relaxed, the pressure changes by +0.27 and −0.24 GPa, which is a bulk modulus of 25.2 GPa. Each 1% of volume changes a by 0.10% and c by 0.81%.", "The r²SCAN+rVV10 gap changes by −25 meV when squeezed and by +25 meV when stretched, so dE/d ln V is 2.49 eV and dE/dP is −98.9 meV per GPa.", "The least direct gap changes by −20 meV when squeezed and by +21 meV when stretched, so its dE/d ln V is 2.07 eV and its dE/dP is −82.4 meV per GPa.", "The remaining notes are on the crystal's structure and ground state.", "In r²SCAN+rVV10, a gap as narrow as this crystal's is often half the real one, or less."]}, "run_times": {"this_property": ["r²SCAN+rVV10 relaxation in a fixed cell, 5 runs (4 atoms, 405 k-points): from 9 s (1 step) to 19 s (5 steps) on 4 vCPUs (AMD EPYC), summing to 68 s.", "r²SCAN+rVV10 single point with band energies, 3 runs (4 atoms, 243 k-points, bands at 50 k-points): 7 to 9 s each on 4 vCPUs (AMD EPYC), summing to 24 s.", "Together these used 6.1 vCPU-minutes."]}}